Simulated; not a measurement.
{"material": "amorphous SiO₂/largely crystalline HfO₂ with an oxide layer of 75% Ta and 25% Zr", "family": "dipole layers between amorphous silica and largely crystalline hafnia", "design": {"dopant": "Zr", "codopant": "Ta", "share": 75}, "added_cations_1e14_per_cm2": {"Ta": 5.44, "Zr": 1.81}, "method": "Learned potentials made this structure. NEP89 quenched the two films, and PET-MAD relaxed them, and then, with every mass set to 25 u, melted the middle of the stack at 5000 K, held it at 3200 K for 4.5 ps, cooled it to 1400 K in 9 ps and then to 100 K, and relaxed it. r²SCAN at 500 eV (PAW, Γ point, dipole correction) then relaxed it for up to 12 steps, towards 0.12 eV/Å. Atoms tagged 0 stayed where the potentials put them, and those tagged 2 moved as one body. The undoped stacks' and crystalline oxides' values were calculated beforehand in the DFT code, with the same PAW files. A threshold shift is the vacuum step of a blank, which is the same stack with a layer of HfO₂, less this stack's.", "check_against_measurements": "This method missed its check: for six elements, differences between mean shifts were 0.32 V off, where 0.25 was allowed and predicting no change gives 0.44. That supports a large change's direction, and not its size. The other quantities are unchecked. No measured shift was compared for Zr.", "limits": "There is no silicon channel, gate metal or fixed charge, and the layer was put at the interface by hand. The potentials have no explicit long-range electrostatics. PET-MAD's energies favour large dipoles more than r²SCAN's do, so it probably exaggerates differences between layers. The slab's free faces can set its gap. The melt's height is fixed by an assumed volume for each oxide, which the added thickness mostly repeats.", "note": "This is one small glass. Its step scatters from glass to glass by 0.6 to 1.2 V, depending on the layer, so only the mean of many is a prediction. A state's shares are as the DFT code divides it among the atoms, and another division would give other shares.", "zero_of_the_shifts": "The blank only adds HfO₂ to HfO₂, which should shift nothing, yet its vacuum step lies 0.26 ± 0.05 V from that of the stack with no layer, for an unknown cause. So the zero of these shifts is unsure by about that much, and those from the blank were mostly more negative than the measured ones. This layer's mean shift is negative from the blank and positive from the stack with no layer, so the calculation doesn't show which way it moves a threshold.", "threshold_shift_of_all_cells_V": {"mean": -0.092, "standard_error": 0.071, "cells": 126, "mean_from_the_stack_with_no_layer": 0.18}, "r2SCAN": {"vacuum_step_hafnia_less_silica_eV": -1.976, "slab_gap_eV": 4.133, "highest_filled_state_shares": {"Si": 0.02, "O": 0.96, "Hf": 0.0, "Ta": 0.02, "Zr": 0.0}, "lowest_empty_state_shares": {"Si": 0.0, "O": 0.39, "Hf": 0.6, "Ta": 0.0, "Zr": 0.01}, "threshold_shift_V": 0.064, "largest_force_left_eV_per_angstrom": 0.048, "dopants": {"Ta": {"effective_coordination_number": 5.04, "oxygen_bond_angstrom": 1.93, "share_of_its_oxygens_on_Si": 0.44, "share_of_its_oxygens_on_Hf": 0.28}, "Zr": {"effective_coordination_number": 5.18, "oxygen_bond_angstrom": 2.083, "share_of_its_oxygens_on_Si": 0.18, "share_of_its_oxygens_on_Hf": 0.55}}, "Si_O_Si_bridges": 42, "oxygens_on_one_Si": 12, "O_O_bonds": 0}, "structure_from_the_learned_potentials": {"cell_angstrom": [10.5, 10.5, 30.0], "elements": "Si Si O O O O Si Si O Si Si Si O O Si O O O O O Si Si Si O Si Si O O Si Si O Si O O O O O Si Si O O O O O O O O O O O Si O Si O O O Si O O O Si O O O O O O O O Si Si O O O O O O O O Hf Hf O Hf Hf O O Hf O O Hf Hf O O O Hf O O O O O O O Hf O O Hf Hf Hf Hf O O Hf Hf O O O Hf Hf O O O O O O Hf O O Hf Hf O O O O Hf O O Hf O O O Hf O Hf O Ta O Ta O O Ta O O Ta O O O O O Zr O O O O O O Ta O Ta O Zr O", "tags": "010100010111011111010101011000001110111100011011101101011010000110011010122222112222222112211212121211111112222112212221112122121212211111221111111111111111111111111111111", "positions_angstrom": [[0.085, 1.847, 6.473], [0.904, 7.954, 9.442], [5.733, 1.923, 9.135], [1.272, 2.518, 12.049], [9.48, 2.924, 5.842], [9.494, 8.159, 6.413], [8.336, 3.964, 6.468], [0.187, 9.445, 12.109], [6.788, 7.422, 6.183], [1.622, 1.336, 13.094], [6.93, 1.454, 10.144], [3.801, 9.864, 13.427], [6.843, 3.628, 5.894], [3.755, 6.144, 11.161], [4.527, 7.571, 11.348], [7.46, 6.091, 18.731], [5.964, 7.156, 11.973], [9.436, 10.329, 11.56], [8.656, 5.58, 6.364], [7.574, 9.323, 12.994], [0.212, 9.227, 6.764], [0.483, 3.823, 11.462], [4.4, 2.756, 8.74], [6.436, 4.607, 12.576], [8.275, 7.118, 6.845], [8.709, 6.934, 9.873], [0.825, 8.465, 10.978], [4.267, 8.167, 5.402], [3.259, 9.254, 6.152], [3.869, 7.798, 8.52], [1.657, 8.867, 6.04], [5.261, 3.991, 6.155], [5.986, 8.193, 15.609], [7.861, 5.732, 10.578], [3.559, 4.051, 12.628], [4.216, 2.88, 5.53], [3.802, 8.8, 12.144], [7.986, 9.594, 11.479], [7.09, 6.001, 12.009], [3.837, 3.528, 10.052], [1.594, 2.156, 5.924], [10.28, 0.24, 6.277], [2.362, 7.375, 8.948], [4.767, 8.069, 9.822], [1.376, 10.464, 12.31], [8.092, 7.309, 8.465], [8.34, 1.527, 9.378], [3.19, 0.928, 13.447], [7.04, 2.386, 11.463], [3.715, 9.208, 7.722], [7.002, 3.094, 12.903], [8.395, 8.198, 10.801], [5.203, 6.975, 6.081], [10.175, 1.726, 17.078], [8.313, 3.641, 8.049], [10.349, 8.84, 13.59], [9.977, 8.302, 15.075], [0.012, 2.103, 8.074], [10.291, 6.742, 9.505], [4.516, 6.73, 7.52], [3.172, 1.799, 6.201], [5.078, 5.465, 5.455], [3.427, 1.845, 7.812], [1.665, 4.71, 10.8], [9.932, 3.443, 10.272], [3.462, 0.288, 5.644], [4.916, 3.97, 7.767], [4.172, 6.497, 14.427], [6.849, 10.409, 10.654], [9.313, 2.744, 8.943], [3.237, 4.609, 11.123], [0.502, 9.185, 8.382], [8.172, 0.71, 18.751], [4.338, 4.243, 22.786], [1.862, 2.488, 24.543], [4.671, 5.993, 24.597], [9.921, 2.486, 24.598], [1.862, 5.99, 24.544], [3.018, 2.508, 20.946], [7.277, 6.929, 16.793], [3.228, 9.49, 23.07], [7.111, 9.491, 24.542], [5.816, 7.739, 24.172], [0.564, 4.235, 24.173], [4.338, 0.741, 22.786], [1.81, 7.74, 22.585], [0.563, 7.736, 24.172], [9.646, 6.499, 17.263], [10.366, 7.992, 19.45], [0.567, 0.736, 24.173], [8.479, 9.489, 23.07], [0.603, 2.674, 20.182], [7.811, 8.478, 18.321], [9.591, 0.737, 22.785], [4.303, 2.328, 19.183], [7.061, 7.736, 22.585], [2.85, 0.84, 18.915], [1.862, 9.488, 24.543], [8.439, 3.302, 13.716], [7.112, 5.991, 24.545], [8.392, 6.068, 20.971], [2.585, 9.505, 20.855], [7.221, 4.342, 20.423], [8.781, 4.004, 19.068], [6.004, 2.792, 20.1], [1.552, 7.576, 20.538], [1.852, 4.317, 20.337], [3.227, 5.992, 23.071], [5.813, 0.739, 24.173], [4.67, 9.489, 24.597], [7.108, 2.488, 24.542], [3.904, 9.503, 19.104], [9.63, 5.878, 19.12], [9.921, 5.987, 24.595], [1.811, 4.239, 22.587], [2.392, 6.917, 16.506], [8.478, 2.486, 23.071], [8.478, 5.987, 23.07], [4.668, 2.492, 24.598], [7.921, 9.454, 20.904], [5.761, 5.737, 20.526], [0.887, 4.853, 18.429], [9.588, 4.235, 22.786], [8.349, 2.371, 20.939], [3.228, 2.491, 23.07], [7.06, 0.738, 22.586], [0.509, 5.827, 20.709], [5.813, 4.24, 24.174], [9.562, 2.156, 18.941], [7.058, 4.24, 22.587], [8.547, 0.553, 14.896], [1.811, 0.741, 22.586], [9.589, 7.738, 22.783], [7.124, 7.632, 20.242], [2.841, 7.652, 19.031], [3.002, 6.031, 20.944], [7.083, 0.784, 20.437], [10.158, 4.081, 15.516], [4.339, 7.741, 22.784], [9.921, 9.486, 24.597], [1.639, 0.908, 20.497], [2.298, 4.459, 15.355], [4.358, 6.216, 19.182], [5.245, 0.406, 19.751], [6.127, 2.315, 15.895], [10.413, 6.682, 14.877], [6.927, 9.694, 14.738], [5.348, 10.079, 13.766], [7.798, 5.556, 15.477], [9.194, 5.209, 14.185], [5.168, 4.003, 15.423], [5.132, 6.584, 17.333], [3.833, 4.705, 14.393], [6.251, 0.437, 16.038], [0.076, 0.237, 19.47], [7.832, 2.763, 16.361], [0.631, 1.606, 14.363], [4.954, 2.356, 17.379], [9.569, 9.413, 18.186], [5.268, 8.133, 19.789], [0.028, 9.073, 16.413], [6.13, 2.222, 13.926], [4.023, 9.265, 17.199], [8.255, 6.415, 13.032], [3.156, 9.006, 14.654], [3.929, 7.844, 15.952], [3.529, 4.292, 19.072], [9.53, 2.071, 15.343], [10.33, 4.691, 12.655], [0.907, 5.534, 16.496], [8.364, 8.342, 15.433]]}, "structure_after_r2SCAN": {"cell_angstrom": [10.5, 10.5, 30.0], "elements": "Si Si O O O O Si Si O Si Si Si O O Si O O O O O Si Si Si O Si Si O O Si Si O Si O O O O O Si Si O O O O O O O O O O O Si O Si O O O Si O O O Si O O O O O O O O Si Si O O O O O O O O Hf Hf O Hf Hf O O Hf O O Hf Hf O O O Hf O O O O O O O Hf O O Hf Hf Hf Hf O O Hf Hf O O O Hf Hf O O O O O O Hf O O Hf Hf O O O O Hf O O Hf O O O Hf O Hf O Ta O Ta O O Ta O O Ta O O O O O Zr O O O O O O Ta O Ta O Zr O", "tags": "010100010111011111010101011000001110111100011011101101011010000110011010122222112222222112211212121211111112222112212221112122121212211111221111111111111111111111111111111", "positions_angstrom": [[0.085, 1.847, 6.473], [0.905, 7.938, 9.414], [5.733, 1.923, 9.135], [1.364, 2.496, 11.951], [9.48, 2.924, 5.842], [9.494, 8.159, 6.413], [8.336, 3.964, 6.468], [0.232, 9.43, 12.057], [6.788, 7.422, 6.183], [1.707, 1.311, 12.994], [6.946, 1.424, 10.1], [3.879, 9.823, 13.394], [6.843, 3.628, 5.894], [3.787, 6.127, 11.132], [4.576, 7.537, 11.318], [7.587, 5.972, 18.625], [6.01, 7.105, 11.931], [9.475, 10.309, 11.511], [8.656, 5.58, 6.364], [7.634, 9.268, 12.934], [0.212, 9.227, 6.764], [0.544, 3.797, 11.402], [4.4, 2.756, 8.74], [6.466, 4.556, 12.544], [8.275, 7.118, 6.845], [8.735, 6.894, 9.843], [0.844, 8.415, 10.958], [4.267, 8.167, 5.402], [3.259, 9.254, 6.152], [3.869, 7.798, 8.52], [1.657, 8.867, 6.04], [5.261, 3.991, 6.155], [6.085, 8.098, 15.504], [7.894, 5.683, 10.542], [3.589, 4.016, 12.587], [4.216, 2.88, 5.53], [3.864, 8.759, 12.124], [8.034, 9.565, 11.418], [7.127, 5.947, 11.969], [3.851, 3.511, 10.051], [1.594, 2.156, 5.924], [10.28, 0.24, 6.277], [2.362, 7.375, 8.948], [4.797, 8.058, 9.803], [1.418, 10.458, 12.204], [8.092, 7.309, 8.465], [8.354, 1.503, 9.335], [3.256, 0.874, 13.375], [7.105, 2.346, 11.42], [3.715, 9.208, 7.722], [7.061, 3.049, 12.852], [8.444, 8.154, 10.783], [5.203, 6.975, 6.081], [10.317, 1.654, 16.967], [8.313, 3.641, 8.049], [10.431, 8.823, 13.543], [10.08, 8.245, 15.012], [0.012, 2.103, 8.074], [10.31, 6.709, 9.461], [4.516, 6.73, 7.52], [3.172, 1.799, 6.201], [5.078, 5.465, 5.455], [3.427, 1.845, 7.812], [1.695, 4.721, 10.748], [9.938, 3.432, 10.269], [3.462, 0.288, 5.644], [4.916, 3.97, 7.767], [4.27, 6.431, 14.349], [6.882, 10.374, 10.61], [9.313, 2.744, 8.943], [3.261, 4.601, 11.097], [0.502, 9.185, 8.382], [8.298, 0.575, 18.639], [4.44, 4.113, 22.67], [1.964, 2.358, 24.428], [4.773, 5.863, 24.482], [10.022, 2.356, 24.483], [1.964, 5.86, 24.429], [3.128, 2.382, 20.838], [7.362, 6.844, 16.713], [3.33, 9.36, 22.955], [7.213, 9.362, 24.427], [5.918, 7.609, 24.057], [0.666, 4.105, 24.058], [4.44, 0.611, 22.671], [1.912, 7.611, 22.469], [0.665, 7.607, 24.056], [9.779, 6.442, 17.185], [10.454, 7.87, 19.388], [0.668, 0.606, 24.058], [8.581, 9.359, 22.955], [0.728, 2.55, 20.043], [7.899, 8.366, 18.246], [9.692, 0.608, 22.67], [4.415, 2.2, 19.082], [7.163, 7.606, 22.47], [2.969, 0.707, 18.816], [1.964, 9.358, 24.428], [8.5, 3.261, 13.656], [7.214, 5.862, 24.429], [8.508, 5.934, 20.864], [2.694, 9.377, 20.758], [7.337, 4.21, 20.306], [8.902, 3.881, 18.971], [6.135, 2.659, 19.966], [1.659, 7.453, 20.429], [1.964, 4.192, 20.212], [3.329, 5.862, 22.955], [5.915, 0.609, 24.057], [4.772, 9.359, 24.482], [7.21, 2.358, 24.427], [4.028, 9.38, 19.027], [9.749, 5.754, 19.013], [10.023, 5.857, 24.48], [1.913, 4.11, 22.472], [2.517, 6.836, 16.437], [8.579, 2.356, 22.956], [8.58, 5.857, 22.955], [4.77, 2.363, 24.483], [8.037, 9.329, 20.802], [5.879, 5.597, 20.389], [1.005, 4.742, 18.312], [9.69, 4.105, 22.671], [8.469, 2.236, 20.829], [3.33, 2.362, 22.955], [7.162, 0.609, 22.471], [0.628, 5.694, 20.6], [5.915, 4.111, 24.058], [9.677, 2.036, 18.819], [7.16, 4.111, 22.472], [8.649, 0.509, 14.81], [1.913, 0.612, 22.47], [9.691, 7.608, 22.668], [7.232, 7.503, 20.141], [2.944, 7.533, 18.93], [3.116, 5.908, 20.833], [7.208, 0.657, 20.318], [10.247, 4.028, 15.444], [4.441, 7.611, 22.668], [10.022, 9.357, 24.482], [1.749, 0.782, 20.375], [2.423, 4.378, 15.304], [4.46, 6.093, 19.077], [5.361, 0.286, 19.666], [6.246, 2.239, 15.826], [10.504, 6.624, 14.79], [7.023, 9.63, 14.681], [5.419, 10.048, 13.751], [7.88, 5.473, 15.424], [9.272, 5.155, 14.118], [5.294, 3.949, 15.383], [5.243, 6.495, 17.241], [3.955, 4.637, 14.343], [6.388, 0.359, 16.008], [0.19, 0.114, 19.352], [7.946, 2.688, 16.323], [0.725, 1.591, 14.264], [5.04, 2.25, 17.278], [9.667, 9.275, 18.103], [5.375, 7.997, 19.709], [0.165, 8.994, 16.343], [6.197, 2.154, 13.866], [4.191, 9.17, 17.132], [8.297, 6.347, 12.993], [3.232, 8.956, 14.617], [4.046, 7.772, 15.869], [3.644, 4.167, 18.964], [9.635, 2.023, 15.258], [10.412, 4.646, 12.617], [1.027, 5.462, 16.398], [8.47, 8.288, 15.39]]}, "run_times": ["melt and quench of 2 cells with the learned potential PET-MAD, 64 runs (171 atoms): 2,105 to 7,622 s each on 4 vCPUs (AMD EPYC, Intel Xeon).", "r²SCAN relaxation, 127 runs (171 atoms): 131 to 678 s each on 16 vCPUs (AMD EPYC, Intel Xeon).", "HSE06 single point, 4 runs (171 atoms): 549 to 724 s each on 16 vCPUs (AMD EPYC)."]}